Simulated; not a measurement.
{"material": "amorphous SiO₂/largely crystalline HfO₂ with an oxide layer of 75% Li and 25% Ca", "family": "dipole layers between amorphous silica and largely crystalline hafnia", "design": {"dopant": "Li", "codopant": "Ca", "share": 25}, "added_cations_1e14_per_cm2": {"Ca": 1.81, "Li": 5.44}, "method": "Learned potentials made this structure. NEP89 quenched the two films, and PET-MAD relaxed them, and then, with every mass set to 25 u, melted the middle of the stack at 5000 K, held it at 3200 K for 4.5 ps, cooled it to 1400 K in 9 ps and then to 100 K, and relaxed it. r²SCAN at 500 eV (PAW, Γ point, dipole correction) then relaxed it for up to 12 steps, towards 0.12 eV/Å. Atoms tagged 0 stayed where the potentials put them, and those tagged 2 moved as one body. The undoped stacks' and crystalline oxides' values were calculated beforehand in the DFT code, with the same PAW files. A threshold shift is the vacuum step of a blank, which is the same stack with a layer of HfO₂, less this stack's.", "check_against_measurements": "This method missed its check: for six elements, differences between mean shifts were 0.32 V off, where 0.25 was allowed and predicting no change gives 0.44. That supports a large change's direction, and not its size. The other quantities are unchecked. No measured shift was compared for Ca. No measured shift was compared for Li.", "limits": "There is no silicon channel, gate metal or fixed charge, and the layer was put at the interface by hand. The potentials have no explicit long-range electrostatics. PET-MAD's energies favour large dipoles more than r²SCAN's do, so it probably exaggerates differences between layers. The slab's free faces can set its gap. The melt's height is fixed by an assumed volume for each oxide, which the added thickness mostly repeats.", "note": "This is one small glass. Its step scatters from glass to glass by 0.6 to 1.2 V, depending on the layer, so only the mean of many is a prediction. A state's shares are as the DFT code divides it among the atoms, and another division would give other shares.", "zero_of_the_shifts": "The blank only adds HfO₂ to HfO₂, which should shift nothing, yet its vacuum step lies 0.26 ± 0.05 V from that of the stack with no layer, for an unknown cause. So the zero of these shifts is unsure by about that much, and those from the blank were mostly more negative than the measured ones.", "threshold_shift_of_all_cells_V": {"mean": -0.872, "standard_error": 0.086, "cells": 127, "mean_from_the_stack_with_no_layer": -0.613}, "r2SCAN": {"vacuum_step_hafnia_less_silica_eV": -0.884, "slab_gap_eV": 4.316, "highest_filled_state_shares": {"O": 0.94, "Si": 0.05, "Hf": 0.0, "Li": 0.01, "Ca": 0.0}, "lowest_empty_state_shares": {"O": 0.49, "Si": 0.01, "Hf": 0.46, "Li": 0.02, "Ca": 0.01}, "threshold_shift_V": -0.738, "largest_force_left_eV_per_angstrom": 0.814, "dopants": {"Ca": {"effective_coordination_number": 4.55, "oxygen_bond_angstrom": 2.363, "share_of_its_oxygens_on_Si": 0.82, "share_of_its_oxygens_on_Hf": 0.45}, "Li": {"effective_coordination_number": 3.09, "oxygen_bond_angstrom": 1.935, "share_of_its_oxygens_on_Si": 0.62, "share_of_its_oxygens_on_Hf": 0.62}}, "Si_O_Si_bridges": 39, "oxygens_on_one_Si": 19, "O_O_bonds": 0}, "structure_from_the_learned_potentials": {"cell_angstrom": [10.5, 10.5, 28.0], "elements": "O Si O Si O O O Si Si Si Si O O O O O O O Si O O O O O O O O Si Si O O O Si Si Si Si O O O O O Si O Si Si O O Si O O O Si Si Si O O Si O O O O O O O O O O Si Si O O Si O O O O Hf O Hf O Hf O O O O O O O Hf O O O O Hf O Hf Hf Hf Hf Hf O O O O O O O O Hf Hf O O O O O O O O Hf Hf O O Hf O Hf O O Hf O Hf O Hf O O Hf O Hf O Hf Hf O Hf O O Li O O Ca Li O Li Li Li Ca Li O O", "tags": "1110001101110111100011001101110100101100111100011110000000010000010000011221121111111212211212212211222212111121112221121222222221121121221211221111111111111", "positions_angstrom": [[6.704, 8.816, 16.06], [2.463, 2.96, 13.955], [6.861, 2.36, 10.276], [8.991, 2.382, 6.49], [5.299, 9.043, 7.389], [9.316, 6.219, 5.404], [3.762, 2.176, 14.485], [1.032, 1.63, 11.532], [4.609, 7.704, 7.972], [0.421, 4.521, 10.586], [6.835, 2.766, 11.881], [1.632, 9.449, 9.254], [9.418, 9.768, 7.752], [0.248, 2.918, 10.938], [7.005, 5.554, 9.852], [6.557, 8.226, 13.599], [4.366, 4.999, 9.798], [3.86, 3.095, 8.277], [1.38, 1.75, 6.849], [6.755, 5.609, 5.397], [1.757, 1.856, 12.959], [4.473, 7.75, 9.552], [10.026, 8.776, 5.403], [5.055, 3.831, 6.138], [5.802, 1.856, 12.748], [8.95, 0.822, 9.764], [8.08, 2.36, 7.844], [4.142, 7.728, 11.123], [9.599, 4.471, 18.702], [10.006, 8.117, 16.594], [10.437, 7.407, 7.602], [0.051, 0.363, 11.73], [5.292, 5.45, 6.07], [2.692, 6.386, 6.421], [2.352, 0.32, 9.25], [8.342, 5.941, 9.03], [5.255, 6.588, 11.645], [9.671, 5.269, 9.788], [0.071, 2.704, 6.762], [8.96, 0.892, 5.786], [1.847, 4.497, 9.797], [6.479, 9.472, 14.627], [0.503, 5.295, 12.009], [9.293, 10.213, 10.895], [9.948, 10.167, 6.253], [8.339, 5.241, 7.589], [8.464, 3.611, 5.571], [7.624, 1.478, 9.135], [8.689, 5.7, 14.229], [4.518, 9.094, 11.823], [8.242, 2.821, 12.605], [4.161, 2.634, 6.755], [5.199, 0.071, 7.904], [8.218, 5.172, 5.97], [0.951, 0.298, 6.251], [2.693, 2.35, 6.084], [10.4, 7.28, 5.971], [2.547, 5.174, 7.514], [3.906, 0.121, 8.882], [9.875, 8.813, 10.178], [8.208, 7.57, 8.871], [5.4, 6.366, 7.437], [3.919, 6.022, 5.387], [6.625, 0.3, 8.612], [1.715, 1.569, 8.412], [2.367, 1.084, 10.74], [4.995, 1.237, 6.778], [9.597, 8.398, 8.601], [3.162, 4.442, 8.842], [3.12, 7.67, 7.315], [1.366, 6.71, 5.569], [5.668, 5.302, 10.701], [5.025, 1.01, 16.693], [1.78, 9.809, 22.609], [1.781, 6.311, 22.613], [7.637, 6.213, 16.881], [1.103, 3.104, 16.975], [1.778, 2.808, 22.609], [0.942, 9.836, 17.038], [10.122, 6.081, 18.897], [5.721, 1.756, 14.959], [1.089, 6.328, 14.865], [1.338, 3.396, 14.987], [4.63, 5.234, 16.8], [8.09, 9.99, 11.869], [4.185, 4.561, 20.6], [6.5, 3.415, 15.745], [9.434, 4.566, 20.598], [2.93, 8.06, 22.185], [5.092, 9.77, 18.975], [0.206, 9.501, 18.861], [9.438, 8.059, 20.6], [8.086, 3.98, 18.514], [2.927, 1.059, 22.182], [6.705, 1.062, 20.796], [2.097, 5.987, 13.129], [0.344, 9.809, 21.08], [5.595, 6.31, 21.084], [9.711, 6.161, 15.758], [9.436, 7.987, 18.533], [9.431, 1.065, 20.597], [1.46, 4.561, 20.795], [9.471, 9.813, 22.548], [9.469, 2.813, 22.549], [3.686, 6.711, 14.315], [9.472, 6.311, 22.555], [9.971, 4.514, 16.917], [2.198, 8.496, 16.337], [3.476, 8.511, 18.689], [6.508, 4.429, 17.466], [6.709, 4.562, 20.794], [5.678, 6.132, 18.922], [5.31, 3.107, 18.742], [4.451, 7.979, 17.041], [4.181, 1.06, 20.599], [7.032, 6.31, 22.612], [4.222, 9.812, 22.557], [4.918, 10.061, 14.432], [3.626, 4.703, 18.477], [8.176, 1.061, 22.181], [2.656, 10.314, 18.154], [4.222, 6.308, 22.553], [8.181, 8.06, 22.184], [1.464, 8.06, 20.793], [2.927, 4.558, 22.183], [7.028, 2.813, 22.61], [6.712, 8.059, 20.795], [5.591, 2.812, 21.083], [7.03, 9.809, 22.61], [4.209, 1.242, 18.422], [2.932, 4.237, 13.062], [5.592, 9.81, 21.084], [2.14, 4.903, 17.029], [2.804, 2.726, 18.139], [0.342, 2.811, 21.08], [2.85, 6.614, 18.611], [8.179, 4.561, 22.183], [1.456, 1.06, 20.793], [2.95, 6.6, 16.193], [0.344, 6.312, 21.084], [0.177, 3.235, 18.898], [6.403, 7.67, 17.607], [4.187, 8.066, 20.602], [4.218, 2.81, 22.552], [4.209, 9.746, 16.122], [7.272, 0.404, 14.608], [6.102, 4.278, 11.887], [3.948, 0.637, 12.5], [1.271, 8.341, 10.574], [2.639, 7.251, 11.564], [4.541, 8.346, 13.637], [6.612, 8.963, 11.892], [9.302, 4.275, 13.108], [6.486, 5.985, 13.857], [8.328, 0.92, 13.159], [7.71, 8.733, 18.55], [0.721, 1.164, 16.496]]}, "structure_after_r2SCAN": {"cell_angstrom": [10.5, 10.5, 28.0], "elements": "O Si O Si O O O Si Si Si Si O O O O O O O Si O O O O O O O O Si Si O O O Si Si Si Si O O O O O Si O Si Si O O Si O O O Si Si Si O O Si O O O O O O O O O O Si Si O O Si O O O O Hf O Hf O Hf O O O O O O O Hf O O O O Hf O Hf Hf Hf Hf Hf O O O O O O O O Hf Hf O O O O O O O O Hf Hf O O Hf O Hf O O Hf O Hf O Hf O O Hf O Hf O Hf Hf O Hf O O Li O O Ca Li O Li Li Li Ca Li O O", "tags": "1110001101110111100011001101110100101100111100011110000000010000010000011221121111111212211212212211222212111121112221121222222221121121221211221111111111111", "positions_angstrom": [[6.844, 8.99, 16.24], [2.451, 3.059, 13.941], [6.868, 2.372, 10.245], [8.991, 2.382, 6.49], [5.299, 9.043, 7.389], [9.316, 6.219, 5.404], [3.697, 2.122, 14.335], [0.975, 1.702, 11.508], [4.609, 7.704, 7.972], [0.42, 4.542, 10.559], [6.839, 2.754, 11.851], [1.659, 9.467, 9.332], [9.418, 9.768, 7.752], [0.18, 2.938, 10.832], [7.012, 5.543, 9.854], [6.526, 8.221, 13.802], [4.372, 4.999, 9.798], [3.86, 3.095, 8.277], [1.38, 1.75, 6.849], [6.755, 5.609, 5.397], [1.591, 2.06, 12.95], [4.474, 7.756, 9.559], [10.026, 8.776, 5.403], [5.055, 3.831, 6.138], [5.798, 1.813, 12.675], [8.933, 0.789, 9.768], [8.08, 2.36, 7.844], [4.164, 7.723, 11.141], [9.55, 4.945, 18.77], [9.847, 8.247, 16.645], [10.437, 7.407, 7.602], [0.051, 0.395, 11.715], [5.292, 5.45, 6.07], [2.692, 6.386, 6.421], [2.358, 0.347, 9.278], [8.342, 5.941, 9.03], [5.282, 6.589, 11.657], [9.693, 5.322, 9.77], [0.071, 2.704, 6.762], [8.96, 0.892, 5.786], [1.85, 4.503, 9.79], [6.488, 9.518, 14.77], [0.526, 5.281, 11.998], [9.303, 10.195, 10.904], [9.948, 10.167, 6.253], [8.339, 5.241, 7.589], [8.464, 3.611, 5.571], [7.628, 1.47, 9.127], [8.732, 5.8, 14.022], [4.55, 9.079, 11.872], [8.247, 2.809, 12.573], [4.161, 2.634, 6.755], [5.199, 0.071, 7.904], [8.218, 5.172, 5.97], [0.951, 0.298, 6.251], [2.693, 2.35, 6.084], [10.4, 7.28, 5.971], [2.547, 5.174, 7.514], [3.906, 0.121, 8.882], [9.894, 8.807, 10.171], [8.208, 7.57, 8.871], [5.4, 6.366, 7.437], [3.919, 6.022, 5.387], [6.625, 0.3, 8.612], [1.715, 1.569, 8.412], [2.35, 1.162, 10.753], [4.995, 1.237, 6.778], [9.597, 8.398, 8.601], [3.162, 4.442, 8.842], [3.12, 7.67, 7.315], [1.366, 6.71, 5.569], [5.674, 5.297, 10.708], [4.91, 1.413, 16.705], [1.614, 10.339, 22.696], [1.615, 6.841, 22.7], [7.415, 6.059, 16.314], [1.149, 3.554, 17.07], [1.613, 3.339, 22.696], [0.92, 10.295, 17.137], [10.101, 6.538, 18.984], [5.666, 1.747, 14.868], [0.931, 6.584, 14.832], [1.448, 3.604, 15.052], [4.992, 5.524, 17.033], [8.123, 9.94, 11.904], [4.019, 5.092, 20.686], [6.505, 3.435, 15.476], [9.269, 5.097, 20.685], [2.765, 8.59, 22.272], [5.058, 10.347, 19.082], [-0.039, 9.992, 18.855], [9.273, 8.589, 20.687], [8.035, 4.478, 18.481], [2.762, 1.59, 22.269], [6.54, 1.592, 20.883], [2.06, 6.054, 13.16], [0.179, 10.339, 21.166], [5.43, 6.841, 21.171], [9.512, 6.398, 15.654], [9.308, 8.341, 18.566], [9.266, 1.596, 20.684], [1.294, 5.092, 20.882], [9.306, 10.343, 22.634], [9.304, 3.344, 22.636], [3.527, 6.893, 14.379], [9.307, 6.841, 22.642], [10.008, 4.959, 16.978], [1.964, 9.1, 15.943], [3.708, 8.792, 18.708], [6.54, 4.273, 17.267], [6.544, 5.092, 20.88], [5.091, 6.952, 19.032], [5.32, 3.416, 18.808], [4.33, 8.301, 16.828], [4.016, 1.591, 20.686], [6.866, 6.841, 22.699], [4.056, 10.342, 22.644], [4.94, 10.135, 14.54], [3.618, 5.286, 18.504], [8.011, 1.592, 22.268], [2.666, 10.535, 18.126], [4.056, 6.839, 22.64], [8.015, 8.59, 22.27], [1.299, 8.59, 20.88], [2.762, 5.089, 22.27], [6.863, 3.343, 22.697], [6.546, 8.59, 20.882], [5.426, 3.342, 21.17], [6.865, 10.34, 22.697], [4.144, 1.64, 18.487], [2.986, 4.342, 13.09], [5.427, 10.34, 21.171], [2.334, 5.258, 16.938], [2.764, 3.192, 18.286], [0.176, 3.342, 21.167], [2.563, 7.159, 18.376], [8.014, 5.092, 22.27], [1.29, 1.59, 20.88], [2.561, 7.185, 16.111], [0.178, 6.842, 21.17], [0.107, 3.715, 18.994], [6.187, 7.427, 17.265], [4.021, 8.597, 20.689], [4.053, 3.341, 22.638], [3.829, 10.087, 16.054], [7.279, 0.446, 14.629], [6.091, 4.252, 11.88], [3.926, 0.65, 12.425], [1.283, 8.259, 10.558], [2.652, 7.241, 11.565], [4.549, 8.397, 13.718], [6.639, 8.904, 12.045], [9.325, 4.326, 13.014], [6.552, 5.881, 13.93], [8.361, 0.904, 13.173], [7.442, 8.022, 18.618], [0.698, 1.623, 16.695]]}, "run_times": ["melt and quench of 2 cells with the learned potential PET-MAD, 64 runs (157 atoms): 1,968 to 5,883 s each on 4 vCPUs (AMD EPYC, Intel Xeon).", "r²SCAN relaxation, 127 runs (157 atoms): 94 to 970 s each on 16 vCPUs (AMD EPYC, Intel Xeon).", "HSE06 single point, 4 runs (157 atoms): 369 to 795 s each on 16 vCPUs (AMD EPYC, Intel Xeon)."]}